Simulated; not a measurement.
{"formula": "BiAmV2O8", "space_group": "I-4m2", "property": "magnetic ordering temperature, exchange couplings and magnons", "method": {"name": "r²SCAN linear response, with a classical Monte Carlo", "program": "The DFT code and UppASD 6.0.2", "known_error": "Our tests had too few crystals with such spins to give its error."}, "notes": ["These values belong to the calculated collinear order, which may well not be the real one, and another order would have others.", "The spins are turned slightly, with all the electrons free to relax, and the energy is mapped on E = −Σ J e·e over pairs of unit vectors, so a positive J favours parallel spins.", "The response is on a k-mesh of 108 points, with 252 empty bands and a smearing of 0.05 eV.", "The Curie–Weiss temperature is much rougher than an ordering temperature, and can have the wrong sign where couplings compete.", "With the same couplings, quantum spins S would have mean-field and Curie–Weiss temperatures (S + 1)/S times as large as these classical ones.", "The remaining notes are on the crystal's structure and ground state.", "Nearly all the compounds of Am from which the hull is built are copies of like elements' compounds, so a missing competing phase is likelier than usual.", "A partly filled 5f shell has several states in r²SCAN, and a calculation can end in one that is up to 0.1 eV per atom above the lowest, with another gap and another ranking of the magnetic orders. In our tests against measurement, r²SCAN bound trivalent americium too weakly, by about 0.8 eV for each Am atom, and tetravalent by 0.4. So it can make americium divalent where it really isn't.", "The ground state's moments on americium are the spins alone, without the orbital moments that spin–orbit coupling brings. In trivalent americium, the usual kind, the orbital moment cancels the spin, so americium may really have no moment.", "r²SCAN puts the filled 5f levels of americium too high and the empty ones too low, so the real gap may be much wider than r²SCAN's, as it was by 1.5 to 2 eV in our tests of three dioxides.", "The ground state's two gaps alone don't show whether spin–orbit coupling has inverted the bands.", "With spin–orbit coupling a gap in r²SCAN is usually too narrow, unless the bands are inverted, so it needn't be nearer the real one than the gap without.", "r²SCAN can choose the wrong magnetic order, or give one to a crystal that really has none."], "caution": "Some of these results are doubtful; see the notes after them.", "structure": {"cell": {"a": 7.306, "c": 6.426}, "sites": [["Bi", "2a", 0, 0, 0], ["Am", "2c", 0, 0.5, 0.25], ["V", "2b", 0, 0, 0.5], ["V", "2d", 0, 0.5, 0.75], ["O", "8i", 0.1809, 0, 0.6702], ["O", "8i", 0.3196, 0, 0.0801]], "relaxed_in": "r²SCAN", "starting_structure": "a guess, made by putting other elements into another crystal's structure, with its cell estimated from like compounds, by learned potentials and a fit to DFT's volumes"}, "values": {"neel_temperature_K": null}, "ground_state": {"method": "r²SCAN", "program": "dft", "energy_above_hull_meV_per_atom": 1, "magnetic_order": "antiferromagnetic"}, "notes_on_the_results": {"notes": ["Because of the f moments of Am, none of the figures below is given as a value.", "In this calculation it is an insulator. Its spins are Am 6.00 μB, with what they induce around them. Spin–orbit coupling is left out, and the functional describes the f moments of Am badly, so what follows may be far from the truth.", "The chief couplings in meV, each with the first atom's number of such neighbours and how their spins lie: Am–Am +0.31 (4 at 6.08 Å, parallel), +0.11 (4 at 6.08 Å, opposed), −0.10 (2 at 6.43 Å, parallel), +0.12 (4 at 7.31 Å, opposed).", "All of one atom's couplings add up to: Am +0.12 meV. In such a sum each counts as positive where it favours this order. The model fades them out between 7 and 14 Å, and each sum is of the faded ones, though the chief couplings are given whole. Pairs that the crystal's symmetry relates have different couplings in this order, which no Heisenberg model on a rigid lattice would give. The couplings are therefore averaged, and then add up to: Am −0.69 meV. In the model, parallel spins lie 1.4 meV per spin below this order, with the structure held.", "Cooled in UppASD, the model ends in another collinear order, 1.3 meV per spin below this order. In that state the Am–Am pairs at 6.08 Å that are opposed in this order have a mean cosine of +1.00, and the Am–Am pairs at 7.31 Å that are opposed in this order have a mean cosine of +1.00. That is for the averaged couplings. With those that were calculated, a small turn lowers this order's energy markedly, so a canted state or another order may lie lower.", "In a classical Monte Carlo (UppASD) the cooled state orders at 6.0 K, against 7.8 K in mean field. That state isn't the collinear order that was calculated. Couplings from small turns may not hold so far from the calculated order, so they suggest only that turning some spins would lower it. The Curie–Weiss temperature is +7.8 K for these classical spins.", "In our tests this response put near neighbours' couplings up to about 4 meV too far in favour of the order that it started from. With couplings as weak as these, that can decide whether the order is stable, and raise its temperature and its magnons' energies and speeds."]}, "run_times": {"this_property": ["r²SCAN single point (24 atoms, 48 k-points, spin-polarised, light settings): 2.7 min on 4 vCPUs (Intel Xeon).", "r²SCAN single point with exchange couplings (24 atoms, 108 k-points, spin-polarised): 3.9 min on 16 vCPUs (AMD EPYC).", "UppASD, classical Heisenberg Monte Carlo temperature scan with the model's ground state (2 spins and 60 couplings per cell, supercells of some thousands of spins): 31 s on 16 vCPUs (AMD EPYC).", "Together these used 82 vCPU-minutes."]}}